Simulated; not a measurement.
{"formula": "Rb2Au3Tl", "space_group": "Pmma", "property": "plasma frequency and Fermi velocity", "method": {"name": "r²SCAN", "program": "The DFT code and BoltzTraP2 26.3.1", "known_error": "In our tests on 28 metals, its plasma frequencies missed the measured ones by 13% in the median and were mostly too high, most of all in the magnets Fe and FeSn, at 1.7 and 2.6 times the measured."}, "notes": ["BoltzTraP2 interpolated the bands from 712 irreducible k-points. The sums over the Fermi surface are at 300 K, without spin–orbit coupling. The plasma frequency is Drude's, unscreened. All electrons are taken to have one mean free path λ, which isn't calculated. Correlations that make electrons heavier are left out."], "structure": {"cell": {"a": 5.719, "b": 6.833, "c": 9.123}, "sites": [["Rb", "2e", 0.25, 0, 0.3709], ["Rb", "2f", 0.25, 0.5, 0.1317], ["Au", "2a", 0, 0, 0], ["Au", "4k", 0.25, 0.2087, 0.7849], ["Tl", "2f", 0.25, 0.5, 0.5736]], "relaxed_in": "r²SCAN", "starting_structure": "a measured one from the Crystallography Open Database"}, "values": {"plasma_frequency_eV": 1.82, "rms_fermi_velocity_1e5_m_per_s": 6.56, "resistivity_times_mean_free_path_1e-16_ohm_m2": 101, "lowest_plasma_frequency_eV": 1.46, "highest_plasma_frequency_eV": 2.34, "resistivity_times_mean_free_path_along_best_axis_1e-16_ohm_m2": 68.4, "resistivity_times_mean_free_path_along_worst_axis_1e-16_ohm_m2": 136}, "ground_state": {"method": "r²SCAN", "program": "dft", "energy_above_hull_meV_per_atom": 0, "magnetic_order": "none"}, "notes_on_the_results": {"notes": ["The plasma frequency is 2.34 eV along a, 1.53 along c and 1.46 along b, with a root mean square of 1.82. On their own k-mesh, these sums have 0.088 states per eV and atom at the Fermi level.", "The resistivity times λ is 68.4 × 10⁻¹⁶ Ω m² along a, 130 along c and 136 along b, with a harmonic mean of 101."]}, "run_times": {"this_property": ["r²SCAN single point with band energies, 7 runs (12 atoms, 120 k-points): from 13 s (bands at 52 k-points) to 47 s (bands at 712 k-points) on 16 vCPUs (AMD EPYC), summing to 3.0 min.", "BoltzTraP2, band interpolation and Boltzmann transport, 4 runs (12 atoms, 5 bands): from 4 s (52 irreducible k-points) to 5 s (712 irreducible k-points) on 4 vCPUs (AMD EPYC), summing to 18 s.", "Together these used 49 vCPU-minutes."]}}